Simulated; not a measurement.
{"reaction": "W(CO)5(SMe2) → W(CO)4(SMe2) + CO", "what": "Loss of CO from pentacarbonyl(dimethyl sulfide)tungsten as a neutral molecule, in the gas", "ligands": {"CO": "carbonyl", "SMe2": "dimethyl sulfide"}, "about": "Each species is calculated as one uncharged molecule in vacuum, in its lowest form found, whatever its form in a real solid, liquid or vapour. Molecules are chosen to fill series, and some have never been made.", "series": ["Loss of CO from M(CO)5(SMe2) as a neutral molecule, in the gas", "Loss of CO from W(CO)5Z (Z neutral) as a neutral molecule, in the gas"], "method": {"program": "The DFT code, in Gaussian basis sets, with all electrons and scalar relativity (X2C).", "structures": "Shapes, conformers and spins were searched with the learned potential OrbMol-v2. The lowest few of each spin were then relaxed in PBE0-D3(BJ), which also gave the harmonic vibrations. That used x2c-TZVPPall on C and H, and the energies' basis on other atoms.", "energies": "Single points on those structures, each with a search for lower electronic states, in x2c-TZVPPall (quadruple zeta from K on) with added diffuse functions, and with no counterpoise correction. Open shells are unrestricted, and so is a singlet where that lowers it. Each species has the spin that is lowest in ωB97M-V, which is the main method. ωB97M(2) is a double hybrid. Its second-order term can fail badly for a partly filled d shell, above all in the first row.", "CCSD(T)": "On restricted Hartree–Fock orbitals, in x2c-TZVPPall, plus MP2's change on going to x2c-QZVPPall with added diffuse functions. Hf to Hg instead have cc-pwCVTZ-PP and cc-pwCVQZ-PP, with core potentials. The valence is correlated, with any shells just under it, and the rest is frozen. It isn't extrapolated to a complete basis.", "thermal_terms": "An ideal gas at 1 bar, of rigid rotors with PBE0-D3(BJ)'s unscaled harmonic vibrations. The entropy of modes under about 100 cm⁻¹ is damped by Grimme's formula. Only one conformer counts, so entropies and free energies of floppy molecules are rough. All the methods share these terms, and the spin–orbit shift.", "charges_and_bond_orders": "Intrinsic charges and spin populations come from the DFT code's own form of intrinsic atomic orbitals, and bond orders are Wiberg–Mayer indices in similar orbitals.", "spin_orbit_coupling": "Its shift is that of self-consistent two-component PBE0, in a triple-zeta basis with spin–orbit core potentials on heavy atoms. A light degenerate radical has its first-order lowering instead, and a free F, Cl or Br atom has its hydride's shift plus that lowering (an atom's from the DFT code's built-in PBE atom)."}, "check_against_measurements": "On 25 measured binding enthalpies of neutral ligands (mostly CO on transition metals, and amines and ethers on group 13), ωB97M-V is off by a mean of 13 kJ/mol (12%), and misses the marks that were set beforehand. Its changes between like molecules are 52% off, and 23 of the 27 clear ones have the right sign. The other methods' mean errors are PBE0-D3(BJ) 14% (a miss), r²SCAN-D4 17% (a miss), ωB97M(2) 27% (a miss), CCSD(T) 9.9% on 18. CCSD(T)'s leaves out 2 cases with a free Cu atom or opposed spins, withheld by a rule made after this check showed that such values can be far off.", "check_of_the_search": "Of 139 random reactions that were searched again, with 2.5 times the effort and other random starts, 0 of 263 species and 2 of 32 saddles came out over 4 kJ/mol lower. The largest fall in a barrier was 41 kJ/mol (13%). The reaction enthalpies moved by a mean of 0.1 kJ/mol (0.04%). That leaves out 1 whose repeat hadn't ended.", "products_less_reactants": {"enthalpy_at_298_K_kJ_per_mol": {"ωB97M-V": 169.0, "PBE0-D3(BJ)": 185.9, "r²SCAN-D4": 188.2, "ωB97M(2)": 180.0, "CCSD(T)": 168.3}, "agreement": "The 5 values agree on its sign. They span 20 kJ/mol, or 12% of ωB97M-V's.", "its_parts_kJ_per_mol": {"ωB97M-V electronic energy": 175.9, "spin–orbit shift": -0.9, "PBE0-D3(BJ) zero-point energy": -8.5, "heating to 298 K": 2.5}, "PBE0-D3(BJ)_entropy_at_298_K_J_per_mol_K": 157, "ωB97M-V_Gibbs_energy_at_1_bar_kJ_per_mol": {"298 K": 122, "500 K": 89, "700 K": 57}, "D3(BJ)_dispersion's_part_of_PBE0's_value_kJ_per_mol": 12.4}, "the_broken_bond_in_PBE0-D3(BJ)": {"ligand": "CO", "distances_Å": {"W–C": 2.042}, "bond_order": 0.84, "relaxed_force_constant_N_per_m": 242, "ligand's_intrinsic_charge_e": -0.06, "ligand's_Bader_charge_e": -0.29, "electronic_energy_to_part_the_unrelaxed_fragments_kJ_per_mol": 218, "their_relaxation_afterwards_kJ_per_mol": {"the rest": -24, "the ligand": -2}}, "ceilings_on_the_rate": {"method": "A rough ceiling, as no path was searched: the equilibrium constant, times the rate at which the two products would rejoin if every collision of hard spheres 5 Å across did so, and at most kT/h. A barrier to rejoining, a change of spin or the need to line up makes the real rate lower, perhaps by powers of ten. It's the forward rate alone, in the high-pressure limit, so a small molecule at a reactor's pressure can be far slower, and a surface far faster. The rates aren't checked against measurements, and an error of 10 kJ/mol changes one 8-fold at 300 °C. The methods share their entropies, whose error can be tenfold too, and isn't in the spread.", "200 °C": {"log10_of_the_rate_per_s": {"ωB97M-V": -0.5, "PBE0-D3(BJ)": -2.3, "r²SCAN-D4": -2.6, "ωB97M(2)": -1.7, "CCSD(T)": -0.4}, "spread_across_methods_in_powers_of_ten": 2.2, "in_ωB97M-V": {"set_by": "the products' parting", "ΔH_kJ_per_mol": 168, "log10_of_the_prefactor_of_exp(−ΔH/RT)_per_s": 18.1}}, "300 °C": {"log10_of_the_rate_per_s": {"ωB97M-V": 2.8, "PBE0-D3(BJ)": 1.2, "r²SCAN-D4": 1.0, "ωB97M(2)": 1.8, "CCSD(T)": 2.8}, "spread_across_methods_in_powers_of_ten": 1.8, "in_ωB97M-V": {"set_by": "the products' parting", "ΔH_kJ_per_mol": 167, "log10_of_the_prefactor_of_exp(−ΔH/RT)_per_s": 18.0}}, "400 °C": {"log10_of_the_rate_per_s": {"ωB97M-V": 5.1, "PBE0-D3(BJ)": 3.7, "r²SCAN-D4": 3.6, "ωB97M(2)": 4.2, "CCSD(T)": 5.1}, "spread_across_methods_in_powers_of_ten": 1.5, "in_ωB97M-V": {"set_by": "the products' parting", "ΔH_kJ_per_mol": 166, "log10_of_the_prefactor_of_exp(−ΔH/RT)_per_s": 17.9}}}, "species": [{"species": "W(CO)5(SMe2)", "name": "pentacarbonyl(dimethyl sulfide)tungsten", "formula": "C7H6O5SW", "spin": "singlet", "spins_tried": ["singlet", "triplet", "quintet"], "starts_relaxed": {"by the learned potential": 38, "by DFT, until clearly higher": 9}, "in_PBE0-D3(BJ)": {"bonds_to_the_centre": [{"ligand": "CO", "count": 4, "distances_Å": {"W–C": 2.035}, "bond_order": 0.86, "relaxed_force_constant_N_per_m": 250, "ligand's_intrinsic_charge_e": -0.09}, {"ligand": "CO", "count": 1, "distances_Å": {"W–C": 1.984}, "bond_order": 1.02, "relaxed_force_constant_N_per_m": 315, "ligand's_intrinsic_charge_e": -0.08}, {"ligand": "SMe2", "count": 1, "distances_Å": {"W–S": 2.54}, "bond_order": 0.38, "relaxed_force_constant_N_per_m": 112, "ligand's_intrinsic_charge_e": 0.27}], "angles_degrees": {"C–W–C": [89, 90, 178, 180], "C–W–S": [89, 91, 179]}, "centre's_charge_e": {"intrinsic": 0.15, "Bader": 1.48}, "dipole_moment_D": 5.74, "highest_filled_level_eV": -6.29, "orbital_gap_eV": 4.46, "zero_point_energy_kJ_per_mol": 314.4, "entropy_at_298_K_J_per_mol_K": 562, "strongest_harmonic_infrared_bands_[cm⁻¹,km/mol]": [[402, 121], [601, 101], [2049, 5455], [2088, 116], [2174, 170]], "atoms_Å": "W 0.000 0.000 0.000; C 0.118 -1.398 -1.474; O 0.209 -2.184 -2.298; C -0.047 1.405 1.472; O -0.049 2.192 2.300; C 1.979 -0.029 0.139; O 3.122 -0.052 0.224; C -0.130 -1.472 1.394; O -0.198 -2.302 2.178; C 0.123 1.480 -1.401; O 0.217 2.306 -2.182; C -3.119 -1.603 -0.536; S -2.531 0.063 -0.202; C -3.230 0.280 1.440; H -2.755 -1.883 -1.523; H -4.208 -1.607 -0.536; H -2.734 -2.302 0.206; H -4.316 0.219 1.380; H -2.941 1.271 1.786; H -2.842 -0.472 2.125"}}, {"species": "W(CO)4(SMe2)", "name": "tetracarbonyl(dimethyl sulfide)tungsten", "formula": "C6H6O4SW", "spin": "singlet", "spins_tried": ["singlet", "triplet", "quintet"], "starts_relaxed": {"by the learned potential": 58, "by DFT, until clearly higher": 10}, "in_PBE0-D3(BJ)": {"bonds_to_the_centre": [{"ligand": "CO", "count": 1, "distances_Å": {"W–C": 1.914}, "bond_order": 1.35, "relaxed_force_constant_N_per_m": 398, "ligand's_intrinsic_charge_e": -0.12}, {"ligand": "CO", "count": 1, "distances_Å": {"W–C": 1.974}, "bond_order": 1.07, "relaxed_force_constant_N_per_m": 319, "ligand's_intrinsic_charge_e": -0.1}, {"ligand": "CO", "count": 2, "distances_Å": {"W–C": 2.025}, "bond_order": 0.91, "relaxed_force_constant_N_per_m": 252, "ligand's_intrinsic_charge_e": -0.11}, {"ligand": "SMe2", "count": 1, "distances_Å": {"W–S": 2.478}, "bond_order": 0.43, "relaxed_force_constant_N_per_m": 92, "ligand's_intrinsic_charge_e": 0.26}], "angles_degrees": {"C–W–C": [88, 89, 173], "C–W–S": [93, 103, 167]}, "centre's_charge_e": {"intrinsic": 0.18, "Bader": 1.4}, "dipole_moment_D": 7.03, "highest_filled_level_eV": -6.01, "orbital_gap_eV": 3.41, "zero_point_energy_kJ_per_mol": 292.5, "entropy_at_298_K_J_per_mol_K": 521, "strongest_harmonic_infrared_bands_[cm⁻¹,km/mol]": [[409, 63], [1992, 1213], [2028, 2381], [2039, 783], [2136, 298]], "atoms_Å": "W 0.000 0.000 0.000; C -1.158 1.491 -0.313; O -1.871 2.390 -0.460; C 0.564 0.066 -1.891; O 0.890 0.108 -2.992; C -1.522 -1.201 -0.585; O -2.407 -1.819 -0.966; C 1.474 1.331 0.394; O 2.271 2.136 0.564; C -2.110 -0.727 2.749; S -0.359 -0.513 2.397; C -0.008 0.919 3.428; H -2.247 -0.900 3.816; H -2.445 -1.598 2.190; H -2.664 0.151 2.424; H -0.594 1.773 3.092; H 1.052 1.139 3.320; H -0.230 0.681 4.468"}}, {"species": "CO", "name": "carbon monoxide", "formula": "CO", "smiles": "[C-]#[O+]", "spin": "singlet"}], "run_times": ["search over shapes, conformers and spins, with the learned potential OrbMol-v2, 3 runs (2 to 20 atoms): 11 to 504 s each on 4 vCPUs (AMD EPYC, Intel Xeon).", "PBE0-D3(BJ) relaxations and vibrations, in the DFT code (20 atoms): 3,188 s on 16 vCPUs (AMD EPYC).", "single points in four functionals, with PBE0's charges and bond orders, in the DFT code (20 atoms): 183 s on 16 vCPUs (AMD EPYC).", "PBE0-D3(BJ) relaxations and vibrations, in the DFT code (18 atoms): 3,823 s on 8 vCPUs (AMD EPYC).", "single points in four functionals, with PBE0's charges and bond orders, in the DFT code (18 atoms): 574 s on 8 vCPUs (AMD EPYC).", "PBE0-D3(BJ) relaxations and vibrations, in the DFT code (2 atoms): 6 s on 4 vCPUs (AMD EPYC).", "single points in four functionals, with PBE0's charges and bond orders, in the DFT code (2 atoms): 9 s on 4 vCPUs (AMD EPYC).", "PBE0 single points without and with spin–orbit coupling, in the DFT code, 2 runs (18 to 20 atoms): 23 to 43 s each on 8 vCPUs (AMD EPYC).", "CCSD(T) in a triple-zeta basis, and MP2 in a quadruple-zeta one, in the DFT code, 2 runs (18 to 20 atoms): 38 to 50 s each on one H200.", "PBE0 single points without and with spin–orbit coupling, in the DFT code (2 atoms): 3 s on 4 vCPUs (AMD EPYC).", "CCSD(T) in a triple-zeta basis, and MP2 in a quadruple-zeta one, in the DFT code (2 atoms): 3 s on 4 vCPUs (AMD EPYC).", "PBE0-D3(BJ) single points of the two unrelaxed fragments, in the DFT code (18 atoms): 72 s on 8 vCPUs (AMD EPYC)."]}